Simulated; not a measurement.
{"formula": "BaYGa3O7", "space_group": "Cmm2", "property": "relaxed structure and formation energy", "method": {"name": "r²SCAN", "program": "dft", "known_error": "On oxides and halides in our tests, it missed measured formation enthalpies by 0.07 eV per atom and volumes by 1% on average. Its competing phases and elements may have used one too. Put on one zero, their energies agreed within 0.13 meV per atom in nine of ten, but about one magnetic run in fifty ended in another state."}, "notes": ["The hull is built from a list of measured and predicted phases of these elements, in the same method. Most of those were relaxed by a learned potential and then loosely by DFT, which in a few left the potential's cell as it was.", "In our tests the cohesive energies of 22 transition metals missed by 0.4 eV per atom on average, and a compound carries its elements' errors in proportion.", "A label such as Ga1 counts that element's sites, in the structure's order.", "The formation energy is relative to bcc Ba, hcp Y (ferromagnetic in r²SCAN, unlike the real metal; the moments lower that metal by about 40 meV per Y atom), α-Ga and O₂ molecules.", "Our list of phases has no other structure of this formula, so none was compared.", "The gap in r²SCAN is typically 20 to 30% too narrow, by our tests."], "structure": {"cell": {"a": 11.159, "b": 11.625, "c": 5.322}, "sites": [["Ba", "4e", 0, 0.1613, 0], ["Y", "4d", 0.3436, 0, 0.0292], ["Ga", "4c", 0.25, 0.25, 0.4861], ["Ga", "4d", 0.1563, 0, 0.4761], ["Ga", "4e", 0, 0.3638, 0.5378], ["O", "2a", 0, 0, 0.3738], ["O", "2b", 0, 0.5, 0.7247], ["O", "4d", 0.1741, 0, 0.8101], ["O", "4e", 0, 0.3814, 0.1981], ["O", "8f", 0.1265, 0.2913, 0.6898], ["O", "8f", 0.2252, 0.1199, 0.2887]], "relaxed_in": "r²SCAN", "before_relaxation": {"source": "a guess, made by putting other elements into a known structure and scaling its cell", "space_group": "Cmm2", "cell": {"a": 11.338, "b": 11.67, "c": 5.375}, "sites": [["Ba", "4e", 0, 0.1625, 0], ["Y", "4d", 0.3404, 0, 0.0264], ["Ga", "4c", 0.25, 0.25, 0.5002], ["Ga", "4d", 0.1502, 0, 0.4758], ["Ga", "4e", 0, 0.3609, 0.5438], ["O", "2a", 0, 0, 0.3328], ["O", "2b", 0, 0.5, 0.7299], ["O", "4d", 0.1595, 0, 0.8166], ["O", "4e", 0, 0.3764, 0.2003], ["O", "8f", 0.1269, 0.2915, 0.7128], ["O", "8f", 0.2233, 0.1216, 0.2907]]}}, "values": {"formation_energy_eV_per_atom": -2.661, "energy_above_hull_meV_per_atom": 34, "cohesive_energy_eV_per_atom": 5.54, "band_gap_eV": 3.97, "gap_is_direct": true, "least_direct_gap_eV": 3.97, "density_g_per_cm3": 5.27, "volume_Å3_per_atom": 14.38, "magnetic_order": "none", "dimensions_of_bonding": 3, "is_polar": true, "nearest_neighbours_Å": {"Ga–O": 1.79, "Y–O": 2.22, "Ba–O": 2.65}, "neighbours": {"Ba": "8 O at 2.65 to 2.98 Å", "Y": "8 O (6 at 2.22 to 2.40 and 2 at 3.04 Å)", "Ga1, Ga2 and Ga3": "4 O at 1.79 to 1.88 Å [GaO₄ tetrahedron, angles 96 to 119°]", "O1": "2 Ga at 1.83 Å (145° apart) and 2 Ba at 2.73 Å", "O2": "2 Ga at 1.87 Å (116° apart) and 2 Y at 2.38 Å", "O3": "1 Ga at 1.79 Å, 1 Y at 2.22 Å and 2 Ba at 2.88 Å", "O4": "1 Ga at 1.82 Å, 2 Y at 2.40 Å and 1 Ba at 2.77 Å", "O5": "2 Ga at 1.82 and 1.83 Å (116° apart), 1 Ba at 2.65 Å and 1 Y at 3.04 Å", "O6": "2 Ga at 1.86 and 1.88 Å (111° apart), 1 Y at 2.36 Å and 1 Ba at 2.98 Å"}, "shortest_distances_of_other_pairs_Å": {"Ga–Ga": 3.09, "Y–Ga": 3.17, "Ba–Ga": 3.41, "Y–Y": 3.49, "Ba–Ba": 3.75}, "lowest_mixture_of_other_formulas": [{"formula": "BaGa2O4", "space_group": "Cmc2_1", "share_of_atoms": 0.583, "formation_energy_eV_per_atom": -2.454, "structure_is_by_analogy": true}, {"formula": "Y3Ga5O12", "space_group": "Ia-3d", "share_of_atoms": 0.333, "formation_energy_eV_per_atom": -2.82, "structure_is_from": "the Materials Project"}, {"formula": "Y2O3", "space_group": "Ia-3", "share_of_atoms": 0.083, "formation_energy_eV_per_atom": -3.871, "structure_is_from": "the Materials Project"}], "energy_above_that_mixture_meV_per_atom": 34}, "notes_on_the_results": {"notes": ["DFT reaches this structure both by itself and after a learned potential has taken the relaxation's first steps. No distortion of lower symmetry was looked for, except any that an order of spins or orbitals brings, so the crystal may be unstable against one.", "Through its 8 O, Ba shares a face with 1 Ba, edges with 4 Y and 3 Ga, and corners with 7 Ga. Through its 8 O, Y shares a face with 1 Y, edges with 4 Ba and 3 Ga, and corners with 7 Ga. Through its 4 O, Ga1 shares corners with 4 Ba, 4 Y and 4 Ga (Ga–O–Ga 111 to 116°). Through its 4 O, Ga2 shares edges with 2 Ba and 1 Y, and corners with 2 Ba, 1 Y and 3 Ga (Ga–O–Ga 111 to 145°). Through its 4 O, Ga3 shares edges with 1 Ba and 2 Y, and corners with 1 Ba, 2 Y and 3 Ga (Ga–O–Ga 116°).", "No moments survive from a start with parallel spins.", "The band gap is direct, at Γ."]}, "run_times": {"relaxation_and_ground_state": ["The learned potential PET-MAD, first guess at the structure, which DFT may not use (24 atoms): 12 s on 4 vCPUs (AMD EPYC).", "r²SCAN single point, 2 runs (24 atoms, 24 k-points, spin-polarised): 25 to 32 s each on 4 vCPUs (AMD EPYC).", "r²SCAN single point (24 atoms, 128 k-points): 14 s on 16 vCPUs (AMD EPYC).", "r²SCAN relaxation (24 atoms, 24 k-points, 5 steps): 11 s on 16 vCPUs (AMD EPYC).", "r²SCAN relaxation (24 atoms, 16 k-points, 5 steps): 21 s on 4 vCPUs (AMD EPYC).", "r²SCAN single point with band energies (24 atoms, 24 k-points, bands at 58 k-points): 20 s on 16 vCPUs (AMD EPYC).", "r²SCAN single point with band energies (24 atoms, 24 k-points, bands at 9 k-points): 24 s on 4 vCPUs (AMD EPYC).", "Together these used 20 vCPU-minutes."]}}